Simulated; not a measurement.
{"formula": "C22H4F10N4O2", "space_group": "P-1", "property": "spin–orbit splittings at the band edges", "method": {"name": "r²SCAN with spin–orbit coupling", "program": "dft", "known_error": "In our tests on 11 semiconductors with no atom heavier than tellurium, r²SCAN's split-off energies were typically 5% under the measured ones (in Carrier and Wei, arXiv:cond-mat/0403409), while its gaps are usually too narrow, and its spin splittings have had only one test against measurement (Sakano et al., arXiv:1205.3005)."}, "notes": ["The bands, and so the gap, were made self-consistent with spin–orbit coupling, with no atom moved.", "The crystal has an inversion, which with time reversal keeps every level twofold, so no band's spins are split.", "Coordinates of k are in the reciprocal axes of the conventional cell.", "The remaining notes are on the crystal's structure and ground state.", "In a crystal of molecules, the gap in r²SCAN+rVV10 was typically 35 to 45% narrower than by G₀W₀ in our tests."], "structure": {"cell": {"a": 7.069, "b": 7.516, "c": 8.588, "alpha": 82.39, "beta": 76.43, "gamma": 88.42}, "sites": [["C", "2i", 0.0404, 0.3168, 0.0238], ["C", "2i", 0.0456, 0.6119, 0.1023], ["C", "2i", 0.0853, 0.428, 0.1259], ["C", "2i", 0.0977, 0.7336, 0.2021], ["C", "2i", 0.1951, 0.8223, 0.3949], ["C", "2i", 0.2676, 0.8112, 0.5396], ["C", "2i", 0.2905, 0.9667, 0.6074], ["C", "2i", 0.3263, 0.6496, 0.6157], ["C", "2i", 0.3664, 0.9621, 0.7422], ["C", "2i", 0.4085, 0.644, 0.7474], ["C", "2i", 0.428, 0.8004, 0.8119], ["H", "2i", 0.0704, 0.1744, 0.0412], ["H", "2i", 0.1519, 0.3721, 0.2231], ["O", "2i", 0.1531, 0.6699, 0.3402], ["N", "2i", 0.1053, 0.908, 0.1751], ["N", "2i", 0.1681, 0.9661, 0.2997], ["F", "2i", 0.2424, 0.1269, 0.542], ["F", "2i", 0.3041, 0.4942, 0.5633], ["F", "2i", 0.3841, 0.1134, 0.8017], ["F", "2i", 0.4653, 0.4883, 0.8145], ["F", "2i", 0.5025, 0.7947, 0.9398]], "relaxed_in": "r²SCAN+rVV10", "starting_structure": "a measured one from the Crystallography Open Database"}, "values": {"r²SCAN_gap_without_the_coupling_eV": 2.42, "r²SCAN_gap_with_the_coupling_eV": 2.42, "valence_top_at": "zone-boundary point k = (0, 0.5, 0)", "conduction_bottom_at": "zone-boundary point k = (0, 0, 0.5)", "valence_spin_splitting_meV": 0, "valence_spin_splitting_coefficient_α_eV_Å": 0, "conduction_spin_splitting_meV": 0, "conduction_spin_splitting_coefficient_α_eV_Å": 0}, "ground_state": {"method": "r²SCAN+rVV10", "program": "dft", "energy_above_hull_meV_per_atom": 350, "magnetic_order": "none"}, "notes_on_the_results": {"notes": ["Without the coupling, neither edge is a threefold level that lies clear of the other bands, so no split-off energy is given.", "The remaining notes are on the crystal's structure and ground state.", "Its volume ends 6% smaller than in the measured structure from which it began. The calculation leaves out thermal and zero-point expansion."]}, "run_times": {"this_property": ["r²SCAN single point, 2 runs (42 atoms): 5 s (24 k-points) and 26 s (96 k-points) on 16 vCPUs.", "r²SCAN single point with band energies, 4 runs (42 atoms, 24 k-points): from 8 s (bands at 15 k-points) to 20 s (bands at 45 k-points) on 16 vCPUs, summing to 58 s.", "r²SCAN+SOC single point with band energies (42 atoms, 24 k-points, with a search for the band edges over many further k-points): 21 s on 16 vCPUs (AMD EPYC).", "Together these used 29 vCPU-minutes."]}}